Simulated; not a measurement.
{"formula": "RbNbB2O6", "space_group": "Pmn2_1", "property": "Seebeck coefficient against doping and temperature", "of": {"carriers": "electrons"}, "method": {"name": "Boltzmann equation at a constant relaxation time, on r²SCAN's bands with spin–orbit coupling", "program": "The DFT code and BoltzTraP2 26.3.1", "known_error": "In our only tests with gaps over 1 eV in r²SCAN, on three oxides and TiCoSb, whose gaps reach 2.2 eV, it fell short of all 14 measured coefficients, typically by a third. Our checks add no k-points between the lines that a note describes, so a value can occasionally be off by several times what they show, above all where many bands cross near an edge, as in a supercell."}, "notes": ["Each mass is that of one parabolic band with as many electrons and the same conductivity or Seebeck coefficient.", "The values without an axis are for grains of all orientations side by side.", "While one sign of carrier conducts, the coefficient depends on how the relaxation time changes with energy, and not on its length. The second set of values has scattering in proportion to the density of states, which in doped crystals missed measurements by more, nearly always falling short, and sometimes had the wrong sign.", "Doping only moves the Fermi level in the static crystal's bands, which is crude at 10²¹ per cm³. Phonon drag and polarons are left out, and whether the crystal can be so doped or so heated isn't calculated.", "The remaining notes are on the crystal's structure and ground state.", "In a wide-gap oxide of Ti, V, Nb, Ta, Mo or W, the gap in r²SCAN is typically 0 to 15% below the measured edge of absorption, by our tests."], "values": {"net_doping_per_cm3": [1e+18, 1e+19, 1e+20, 1e+21], "seebeck_coefficient_microvolt_per_K": {"300 K": [-536, -340, -166, -63], "600 K": [-655, -458, -268, -108], "900 K": [-715, -517, -321, -142]}, "seebeck_coefficient_with_scattering_by_density_of_states_microvolt_per_K": {"300 K": [-471, -275, -98, -53], "600 K": [-574, -377, -190, -76], "900 K": [-642, -444, -252, -96]}, "seebeck_coefficient_by_axis_microvolt_per_K": {"a": {"300 K": [-526, -330, -155, -51], "600 K": [-635, -438, -248, -88], "900 K": [-692, -494, -299, -121]}, "b": {"300 K": [-545, -349, -175, -68], "600 K": [-667, -470, -279, -117], "900 K": [-727, -529, -333, -151]}, "c": {"300 K": [-525, -330, -156, -57], "600 K": [-640, -443, -254, -95], "900 K": [-697, -499, -304, -124]}}, "conductivity_over_relaxation_time_1e18_per_ohm_m_s": {"300 K": [0.023, 0.23, 2.2, 19], "600 K": [0.02, 0.2, 2.0, 18], "900 K": [0.019, 0.19, 1.9, 17]}, "conductivity_over_relaxation_time_by_axis_1e18_per_ohm_m_s": {"a": {"300 K": [0.013, 0.13, 1.2, 8.2], "600 K": [0.01, 0.1, 0.97, 7.5], "900 K": [0.0085, 0.085, 0.82, 6.7]}, "b": {"300 K": [0.036, 0.36, 3.6, 34], "600 K": [0.035, 0.35, 3.5, 35], "900 K": [0.034, 0.34, 3.4, 33]}, "c": {"300 K": [0.02, 0.19, 1.8, 13], "600 K": [0.016, 0.16, 1.5, 12], "900 K": [0.014, 0.14, 1.3, 11]}}, "fermi_level_above_the_conduction_band_bottom_eV": {"300 K": [-0.1, -0.03, 0.04, 0.19], "600 K": [-0.25, -0.13, -0.01, 0.18], "900 K": [-0.44, -0.26, -0.08, 0.16]}, "conductivity_mass_in_electron_masses": {"300 K": [1.2, 1.2, 1.3, 1.5], "600 K": [1.4, 1.4, 1.4, 1.6], "900 K": [1.5, 1.5, 1.5, 1.6]}, "seebeck_mass_in_electron_masses": {"300 K": [1.4, 1.4, 1.5, 2.1], "600 K": [1.7, 1.8, 1.8, 2.0], "900 K": [1.9, 1.9, 1.9, 1.9]}, "highest_power_factor_over_relaxation_time_1e10_W_per_m_K2_s": {"300 K": 8.7, "600 K": 22, "900 K": 35}, "doping_at_that_power_factor_per_cm3": {"300 K": 6e+20, "600 K": 6e+20, "900 K": 8e+20}, "seebeck_coefficient_at_that_power_factor_microvolt_per_K": {"300 K": -89, "600 K": -138, "900 K": -158}, "with_a_coefficient_of_at_least_100_microvolt_per_K": {"highest_power_factor_over_relaxation_time_1e10_W_per_m_K2_s": {"300 K": 8.4}, "doping_at_that_power_factor_per_cm3": {"300 K": 4e+20}, "seebeck_coefficient_at_that_power_factor_microvolt_per_K": {"300 K": -101}}, "gap_of_these_bands_eV": 3.82}, "structure": {"cell": {"a": 7.482, "b": 3.971, "c": 9.471}, "sites": [["Rb", "2a", 0, 0.0467, 0], ["Nb", "2a", 0, 0.3229, 0.3962], ["B", "4b", 0.1652, 0.5172, 0.6837], ["O", "2a", 0, 0.5483, 0.7515], ["O", "2a", 0, 0.8714, 0.3972], ["O", "4b", 0.1811, 0.3862, 0.5525], ["O", "4b", 0.1906, 0.368, 0.2555]], "relaxed_in": "r²SCAN", "starting_structure": "a calculated one from the Materials Cloud three-dimensional crystals database, as copied in the data set Massive Atomic Diversity"}, "ground_state": {"method": "r²SCAN", "program": "dft", "energy_above_hull_meV_per_atom": 0, "magnetic_order": "none"}, "notes_on_the_results": {"notes": ["The bands have a gap of 3.82 eV, against a gap of 3.82 eV without spin–orbit coupling.", "Within 0.3 eV of their bottom, the conduction bands have minima at Γ (one valley) and at the zone-boundary point k = (0.5, 0, 0.5) (one valley, 0.14 eV higher). Here k is in the reciprocal axes of the conventional cell. Valleys with a barrier of under 15 meV between them count as one. Where two bands cross, the interpolation can make the crossing look like a valley.", "The sums count the calculated bands' states within 1.2 eV of the band edges, with BoltzTraP2's limit on the Fermi function's argument (fd._FD_XMAX) set to 60. For the second set, our script finds the mean squared velocity at each energy in bins of 0.005 meV, on up to eight randomly shifted k-meshes.", "BoltzTraP2 interpolated the bands from 468 k-points that symmetry leaves distinct, and misses further points near the edges by about 1 meV. The crystal's lattice planes lie up to 9.5 Å apart, so each k-point near a band edge was put on a line of 12 across the zone, at right angles to those planes. As a check, the sums were repeated with lines of half as many, and with a Fourier series that is smoother from one line to the next, each time with other random shifts. That changes the given tables of Seebeck coefficients and conductivities by 5% or less, with a coefficient's size taken as at least 86 μV/K and at most 500.", "The highest power factor is sought among the dopings of 10¹⁷ to 10²¹ per cm³ that give the coefficient the carriers' own sign, and leave the Fermi level within 0.5 eV of the gap. At 300 K its coefficient is under 100 μV/K in size, so the carriers' own conduction of heat would leave a poor thermoelectric."]}, "run_times": {"this_property": ["r²SCAN+SOC single point with band energies, 3 runs (20 atoms, 36 k-points): from 18 s (bands at 19 k-points) to 78 s (bands at 147 k-points) on 16 vCPUs, summing to 2.1 min.", "r²SCAN+SOC single point with band energies, 2 runs (20 atoms, 36 k-points, bands at 156 k-points): 2.5 to 2.6 min each on 16 vCPUs (Intel Xeon).", "BoltzTraP2, band interpolation and Boltzmann transport, 3 runs (20 atoms, 36 bands): from 41 s (279 irreducible k-points) to 46 s (468 irreducible k-points) on 4 vCPUs (AMD EPYC), summing to 2.2 min.", "BoltzTraP2, band interpolation and search for valleys (20 atoms, 36 bands, 162 irreducible k-points): 3 s on 4 vCPUs (AMD EPYC).", "Together these used 2.1 vCPU-hours."]}}